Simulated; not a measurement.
{"formula": "MnCo2PtN", "space_group": "P4/mmm", "property": "magnetic ground state among collinear orders", "method": {"name": "r²SCAN", "program": "dft", "known_error": "On metals of V to Ni other than oxides and halides in our tests, it told rightly whether a magnet has a net moment or is an antiferromagnet in 82 of 96, made strong magnets' net moments 14% too large on average, and gave moments to 13 of 22 that have no magnetic order. Its competing phases and elements may have used any of our builds. Put on one zero, their energies agreed within 0.13 meV per atom in nine of ten, but about one magnetic run in fifty ended in another state."}, "notes": ["The moments are spins alone, and a site's is that within a sphere whose radius is about 0.4 of its atom's shortest bond.", "The values with spin–orbit coupling rest on a further run, with no atom moved and the spins started along c. All the others leave it out.", "Moments that are too large can reverse the polarisation's sign, as they do in iron.", "In our tests r²SCAN made most magnetic metals' net moments too large, a few by over half. A weak moment can be several times too large, and even a large one may not be real."], "caution": "Some of these results are doubtful; see the notes after them.", "values": {"magnetic_order": "ferromagnetic", "kind_of_order_is_decided_in_this_method": true, "net_moment_μB_per_formula_unit": 7.35, "magnetisation_T": 1.51, "site_moments_μB": {"Mn": 3.21, "Co": 1.68, "Pt": 0.35, "N": 0.05}, "spin_polarisation_at_fermi_level_percent": -55, "with_spin_orbit": {"sizes_of_spin_moments_μB": {"Mn": 3.19, "Co": 1.69, "Pt": 0.34}, "net_spin_moment_μB_per_formula_unit": 7.33}, "without_it_on_the_same_k_points": {"sizes_of_spin_moments_μB": {"Mn": 3.21, "Co": 1.7, "Pt": 0.36}, "net_spin_moment_μB_per_formula_unit": 7.4}, "list_of_orders": [{"order": "parallel spins", "energy_meV_per_magnetic_atom": 0}, {"order": "spins opposed in none of the Co–Co pairs at 2.67 Å, half of the Co–Mn pairs at 2.74 Å, none of the bridged Co–Co pairs at 3.78 Å and all of the Mn–Mn pairs at 3.98 Å", "energy_meV_per_magnetic_atom": 71}, {"order": "spins opposed in 1/4 of the Co–Co pairs at 2.67 Å, 1/4 of the Co–Mn pairs at 2.74 Å, half of the bridged Co–Co pairs at 3.78 Å and half of the Mn–Mn pairs at 3.98 Å", "energy_meV_per_magnetic_atom": 87}, {"order": "Co opposed to Mn (spins opposed in none of the Co–Co pairs at 2.67 Å, all of the Co–Mn pairs at 2.74 Å, none of the bridged Co–Co pairs at 3.78 Å and none of the Mn–Mn pairs at 3.98 Å)", "energy_meV_per_magnetic_atom": 135}, {"order": "spins opposed in half of the Co–Co pairs at 2.67 Å, half of the Co–Mn pairs at 2.74 Å, all of the bridged Co–Co pairs at 3.78 Å and all of the Mn–Mn pairs at 3.98 Å", "energy_meV_per_magnetic_atom": 163}]}, "structure": {"cell": {"a": 3.777, "c": 3.978}, "sites": [["Mn", "1a", 0, 0, 0], ["Co", "2e", 0, 0.5, 0.5], ["Pt", "1c", 0.5, 0.5, 0], ["N", "1b", 0, 0, 0.5]], "relaxed_in": "r²SCAN", "starting_structure": "a calculated one from the Alexandria database"}, "ground_state": {"method": "r²SCAN", "program": "dft", "energy_above_hull_meV_per_atom": 40}, "notes_on_the_results": {"notes": ["By their coarse meshes of k-points, the list's energies can be several meV off.", "The polarisation is averaged over about 0.1 eV, and is negative since it favours the minority spin.", "The pairs that N bridges at over 140° are Co–N–Co at 3.78 Å (180°); and Mn–N–Mn at 3.98 Å (180°).", "This is the lowest state found from 11 collinear starts. The list's distances and energies, per Mn or Co atom, are from rougher runs with fewer k-points, on the structure relaxed from parallel spins. With the two compared states relaxed and with the full k-points, the best other state lies 45 meV per Mn or Co atom higher. The list leaves out further states, from +89 up.", "The best other state, which lay at +71 meV per Mn or Co atom in the rougher runs, has relaxed into a structure that differs from the ground state's by a strain of up to 0.5% and shifts of up to 0.10 Å. A start with parallel spins that is relaxed from there reaches no clearly lower form."]}}